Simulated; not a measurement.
{"formula": "Co5InAl4", "space_group": "P4/mmm", "property": "orbital make-up of the electronic states", "method": {"name": "r²SCAN, with Löwdin's projections of the states", "program": "our DFT code", "known_error": "In our tests on 61 crystals, our DFT code and VASP agreed within 0.05 eV on a centre and 1 point on a share nine times in ten, but another choice of orbitals often changes a share by 10 to 60% of itself, and typically moves a centre by 0.1 eV, or by 0.3 for an early metal's d and 0.7 for a metal's p."}, "notes": ["Our DFT code projects the states on free atoms' orbitals, made orthogonal by Löwdin's method, and our own script averages over energy, so counts and shares are approximate.", "A shell's centre is the mean energy of the middle 80% of its filled states, over all its element's atoms, and its marks are the means around their 10% and 90% points. Its count includes its share of the bonds, so a formally empty shell has one too.", "Energies are from the Fermi level, and states are counted down to −12 eV, or −17 for In 5s, In 5p and Al 3p. A shell may have gaps between its marks, so its centre is a mean and needn't be a level. Weight in a distant band can pull a mark far out, and the centre too.", "Densities of states are of both spins, and are converged to about 5%, except beside narrow peaks and in dips. Those at the Fermi level are averaged over about 0.1 eV, so beside a steep edge they take in its tail.", "The rest of the states lies in shells that aren't named, such as most elements' outer s, or in no orbital, as between the atoms. Most metals' empty p shells aren't projected on, so their neighbours' counts and shares take in part of that weight.", "These states are calculated without spin–orbit coupling, which would split In 5p.", "The remaining notes are on the crystal's structure and ground state.", "r²SCAN puts the magnetic metals Cr, Fe and Co too low in energy beside many of their compounds, so one that has been made can seem unstable, most of all where that element is among its competing phases.", "r²SCAN can give a metal moments that are too large, or that the real one lacks, and can choose the wrong order."], "caution": "The crystal's structure or ground state is in some doubt; see the notes after the results.", "values": {"filled_shells": {"Co 3d": {"electrons_per_atom": 8.1, "centre_eV": -1.86, "lower_mark_eV": -3.8, "upper_mark_eV": -0.8}, "In 5s": {"electrons_per_atom": 1.0, "centre_eV": -7.0, "lower_mark_eV": -10.4, "upper_mark_eV": -3.7}, "In 5p": {"electrons_per_atom": 2.4, "centre_eV": -4.31, "lower_mark_eV": -8.7, "upper_mark_eV": -1.3}, "Al 3p": {"electrons_per_atom": 2.3, "centre_eV": -4.26, "lower_mark_eV": -8.1, "upper_mark_eV": -1.4}}, "states_at_the_fermi_level_per_eV_per_atom": 0.25, "mean_states_per_eV_per_atom_in_ranges_from_the_fermi_level": {"−1.5 to 0 eV": 1.26, "−0.3 to 0 eV": 0.3, "0 to 0.3 eV": 0.23, "0 to 1.5 eV": 0.44}, "shares_at_the_fermi_level_percent": {"Co 3d": 71, "Al 3p": 13, "In 5p": 5, "the rest": 10}, "states_at_the_fermi_level_per_eV_per_atom_of_its_element": {"Co 3d": 0.36, "In 5s": 0.011, "In 5p": 0.13, "Al 3p": 0.085}}, "structure": {"cell": {"a": 2.877, "c": 14.66}, "sites": [["Co", "1a", 0, 0, 0], ["Co", "2g", 0, 0, 0.19], ["Co", "2g", 0, 0, 0.38], ["In", "1d", 0.5, 0.5, 0.5], ["Al", "2h", 0.5, 0.5, 0.0955], ["Al", "2h", 0.5, 0.5, 0.2869]], "relaxed_in": "r²SCAN", "starting_structure": "a calculated one from the Alexandria database"}, "ground_state": {"method": "r²SCAN", "program": "our DFT code", "energy_above_hull_meV_per_atom": 65, "magnetic_order": "antiferromagnetic"}, "notes_on_the_results": {"notes": ["Within 1.5 eV of the Fermi level the density of states, per eV and atom and averaged over about 0.1 eV, is highest (2.21) at −1.25 eV. It stays above half of that from −2.08 to −0.73 eV, which reaches beyond those 1.5 eV. Within 1.5 eV of the Fermi level it is lowest (0.23) at +0.20 eV.", "The remaining notes are on the crystal's structure and ground state.", "In its magnetic order, a distortion strains the crystal by up to 1.2%, which is averaged out in the structure that is given."]}, "run_times": {"this_property": ["Our DFT code, r²SCAN single point with density of states (20 atoms, 216 k-points, 1,320-point k-mesh for the density of states, spin-polarised): 2.3 min on 16 vCPUs (AMD EPYC)."]}}